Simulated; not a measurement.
{"formula": "K2NaGdCl6", "space_group": "Fm-3m", "property": "band gap", "method": {"name": "HSE06, without phonons or spin–orbit coupling", "program": "dft", "known_error": "In our tests on 19 halides to which it gave over 6 eV, HSE06 was 2 eV narrower than the measured gap on average."}, "notes": ["HSE06 with spin–orbit coupling isn't set up here for magnets.", "The remaining notes are on the crystal's structure and ground state.", "r²SCAN+rVV10 can choose the wrong magnetic order, or give one to a crystal that really has none."], "caution": "The crystal's structure or ground state is in some doubt; see the notes after the results.", "values": {"band_gap_eV": 6.19, "gap_type": "direct", "valence_top_at": "Γ", "conduction_bottom_at": "Γ", "least_direct_gap_eV": 6.19, "band_gap_with_spin_orbit_eV": null}, "structure": {"cell": {"a": 10.556}, "sites": [["K", "8c", 0.25, 0.25, 0.25], ["Na", "4a", 0, 0, 0], ["Gd", "4b", 0.5, 0.5, 0.5], ["Cl", "24e", 0.2507, 0, 0]], "relaxed_in": "r²SCAN+rVV10", "starting_structure": "a calculated one from the Alexandria database"}, "ground_state": {"method": "r²SCAN+rVV10", "program": "dft", "energy_above_hull_meV_per_atom": 80, "band_gap_eV": 4.48, "magnetic_order": "ferromagnetic", "kind_of_order_is_decided_in_this_method": false}, "notes_on_the_results": {"notes": ["Both edges belong to the majority spin.", "The remaining notes are on the crystal's structure and ground state.", "The magnetic order is undecided, since the lowest states are too close to rank with confidence. The spins lie 7.5 Å or more apart and hardly couple, so they would be paramagnetic at all but the lowest temperatures."]}, "run_times": {"this_property": ["HSE06 single point with band energies (10 atoms, 16 k-points, bands at 2 k-points, spin-polarised): 12 s on 16 vCPUs (Intel Xeon)."]}}